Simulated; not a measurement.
{"formula": "DyTiSi", "space_group": "P4/nmm", "property": "Bader charges", "method": {"name": "r²SCAN, with Bader's analysis of the density", "program": "our DFT code", "known_error": "In our tests on ten compounds of lanthanides with 4f in the core, our DFT code's charge on the lanthanide was 0.03 to 0.08 e higher than VASP's, and no other element's differed by more."}, "notes": ["A Bader charge is not an oxidation state: in a salt it's usually smaller, and in an alloy it also counts how the atoms share the space.", "Our own script averages the atoms' charges, and gives any maximum of the density on a bond between two like atoms of a non-metal or metalloid to those atoms.", "Electrons between the atoms, as in an electride, count as an atom's unless the density has a maximum there.", "The remaining notes are on the crystal's structure and ground state.", "Dy is calculated as trivalent, with its 4f electrons held in the core, so their moment and levels are left out. Its PAW file is pslibrary's, regenerated with an added f projector that was set by agreement with VASP.", "r²SCAN can give a metal moments that are too large, or that the real one lacks, and can choose the wrong order."], "caution": "The crystal's structure or ground state is in some doubt; see the notes after the results.", "values": {"mean_charges_e": {"Dy": 1.38, "Ti": 0.87, "Si": -2.24}, "mean_basin_volumes_Å3": {"Dy": 18.7, "Ti": 13.5, "Si": 29.3}}, "structure": {"origin_choice": 2, "cell": {"a": 4.01, "c": 7.658}, "sites": [["Dy", "2c", 0.25, 0.25, 0.3486], ["Ti", "2a", 0.75, 0.25, 0], ["Si", "2c", 0.25, 0.25, 0.7635]], "relaxed_in": "r²SCAN", "starting_structure": "a calculated one from the Materials Project"}, "ground_state": {"method": "r²SCAN", "program": "our DFT code", "energy_above_hull_meV_per_atom": 0, "magnetic_order_without_4f_moments": "ferrimagnetic", "kind_of_order_is_decided_in_this_method": false}, "notes_on_the_results": {"notes": ["The remaining notes are on the crystal's structure and ground state.", "The magnetic order is undecided, since the lowest states are too close to rank with confidence."]}, "run_times": {"this_property": ["Our DFT code, r²SCAN single point with Bader charges (24 atoms, 196 k-points, spin-polarised): 82 s on 16 vCPUs (AMD EPYC)."]}}